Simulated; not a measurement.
{"formula": "TiSnS4", "space_group": "C2/m", "property": "plasma frequency and Fermi velocity", "method": {"name": "r²SCAN+rVV10", "program": "The DFT code and BoltzTraP2 26.3.1", "known_error": "In our tests on 28 metals, its plasma frequencies missed the measured ones by 13% in the median and were mostly too high, most of all in the magnets Fe and FeSn, at 1.7 and 2.6 times the measured."}, "notes": ["BoltzTraP2 interpolated the bands from 1334 irreducible k-points. The sums over the Fermi surface are at 300 K, without spin–orbit coupling. The plasma frequency is Drude's, unscreened. All electrons are taken to have one mean free path λ, which isn't calculated. Correlations that make electrons heavier are left out."], "caution": "Some of these results are doubtful; see the notes after them.", "values": {"plasma_frequency_eV": 0.3, "rms_fermi_velocity_1e5_m_per_s": 1.55, "resistivity_times_mean_free_path_1e-16_ohm_m2": 973, "lowest_plasma_frequency_eV": 0.25, "highest_plasma_frequency_eV": 0.34, "resistivity_times_mean_free_path_along_best_axis_1e-16_ohm_m2": 775, "resistivity_times_mean_free_path_along_worst_axis_1e-16_ohm_m2": null}, "structure": {"cell": {"a": 13.171, "b": 3.535, "c": 6.238, "beta": 117.33}, "sites": [["Ti", "2a", 0, 0, 0], ["Sn", "2d", 0, 0.5, 0.5], ["S", "4i", 0.1229, 0, 0.4443], ["S", "4i", 0.3801, 0, 0.0343]], "relaxed_in": "r²SCAN+rVV10", "starting_structure": "a calculated one from the Alexandria database"}, "ground_state": {"method": "r²SCAN+rVV10", "program": "dft", "energy_above_hull_meV_per_atom": 74, "magnetic_order": "none"}, "notes_on_the_results": {"notes": ["The plasma frequency is 0.34 eV at 2° from [10−1], 0.30 at 21° from the normal to the ab plane and 0.25 along b, with a root mean square of 0.30. On their own k-mesh, these sums have 0.030 states per eV and atom at the Fermi level.", "The resistivity times λ is 775 × 10⁻¹⁶ Ω m² at 11° from a, 997 at 11° from the normal to the ab plane and 1300 along b, with a harmonic mean of 973. A product of over 999 isn't given as a value, since it is only rough, and the k-mesh's noise can make it far too low.", "In this method it has few carriers, whose number rests on a slight overlap of the bands, so these figures are only rough.", "The remaining notes are on the crystal's structure and ground state.", "The ground state's bands, in r²SCAN+rVV10, touch or overlap only slightly, and that functional can close a real gap."]}, "run_times": {"this_property": ["r²SCAN+rVV10 single point with band energies, 5 runs (6 atoms, 384 k-points): from 8 s (bands at 176 k-points) to 15 s (bands at 463 k-points) on 16 vCPUs (AMD EPYC), summing to 55 s.", "BoltzTraP2, band interpolation and Boltzmann transport, 3 runs (6 atoms, 4 bands): from 3 s (176 irreducible k-points) to 8 s (1,334 irreducible k-points) on 4 vCPUs (AMD EPYC), summing to 14 s.", "Together these used 16 vCPU-minutes."]}}